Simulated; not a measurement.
{"formula": "Cs2MgGeTe4", "space_group": "I-42m", "property": "relaxed structure and formation energy", "method": {"name": "r²SCAN+rVV10", "program": "dft"}, "notes": ["A learned potential took the relaxation's first steps, and DFT finished it. No distortion of lower symmetry was looked for, except any that an order of spins or orbitals brings, so the crystal may be unstable against one.", "The values with spin–orbit coupling rest on a further run, with no atom moved. All the others leave it out.", "The hull is built from a list of measured and predicted phases of these elements, in the same method. Most of those were relaxed by a learned potential and then loosely by DFT, which in a few left the potential's cell as it was.", "The formation energy is relative to bcc Cs, hcp Mg, diamond Ge and trigonal Te.", "Our list of phases has no other structure of this formula, so none was compared.", "Without spin–orbit coupling, a narrow gap in r²SCAN+rVV10 of a compound of Sb, Te, Hg or Tl can be too wide as well as too narrow.", "With spin–orbit coupling a gap in r²SCAN+rVV10 is usually too narrow, so it needn't be nearer the real one than the gap without."], "values": {"formation_energy_eV_per_atom": -0.88, "energy_above_hull_meV_per_atom": 4, "cohesive_energy_eV_per_atom": 3.06, "band_gap_eV": 1.16, "gap_is_direct": false, "least_direct_gap_eV": 1.43, "density_g_per_cm3": 4.82, "volume_Å3_per_atom": 37.59, "magnetic_order": "none", "formation_energy_with_spin_orbit_eV_per_atom": -0.877, "band_gap_with_spin_orbit_eV": 0.91, "least_direct_gap_with_spin_orbit_eV": 1.41, "dimensions_of_bonding": 3, "is_polar": false, "nearest_neighbours_Å": {"Ge–Te": 2.62, "Mg–Te": 2.84, "Cs–Cs": 3.65}, "neighbours": {"Cs": "2 Cs at 3.65 Å and 8 Te (4 at 3.80 and 4 at 3.96 Å)", "Mg": "4 Te at 2.84 Å [MgTe₄ tetrahedron, angles 91 to 119°]", "Ge": "4 Te at 2.62 Å [GeTe₄ tetrahedron, angles 101 to 114°]", "Te": "1 Ge at 2.62 Å, 1 Mg at 2.84 Å and 4 Cs (2 at 3.80 and 2 at 3.96 Å)"}, "shortest_distances_of_other_pairs_Å": {"Mg–Ge": 3.65}, "lowest_mixture_of_other_formulas": [{"formula": "Cs2GeTe4", "space_group": "Pnma", "share_of_atoms": 0.583, "formation_energy_eV_per_atom": -0.727, "structure_is_from": "the Materials Project"}, {"formula": "Cs2Mg3Te4", "space_group": "Ibam", "share_of_atoms": 0.375, "formation_energy_eV_per_atom": -1.228, "structure_is_from": "OQMD"}, {"formula": "Ge", "share_of_atoms": 0.042}], "energy_above_that_mixture_meV_per_atom": 4}, "structure": {"cell": {"a": 9.08, "c": 7.295}, "sites": [["Cs", "4c", 0, 0.5, 0], ["Mg", "2a", 0, 0, 0], ["Ge", "2b", 0, 0, 0.5], ["Te", "8i", 0.1576, 0.1576, 0.2725]], "relaxed_in": "r²SCAN+rVV10", "before_relaxation": {"source": "a calculated one from the Alexandria database", "space_group": "I-42m", "cell": {"a": 9.285, "c": 7.436}, "sites": [["Cs", "4c", 0, 0.5, 0], ["Mg", "2a", 0, 0, 0], ["Ge", "2b", 0, 0, 0.5], ["Te", "8i", 0.1549, 0.1549, 0.2725]]}}, "notes_on_the_results": {"notes": ["Through its 4 Te, Mg shares edges with 2 Ge. Through its 4 Te, Ge shares edges with 2 Mg. That count leaves out Cs.", "No moments survive from a start with parallel spins.", "The band gap is indirect, from Γ to the zone-boundary point k = (1, 0, 0). The least direct gap lies at the zone-boundary point k = (1, 0, 0). Here k is in the reciprocal axes of the conventional cell."], "on_the_method": {"known_error": "On compounds with a large volume per atom in our tests, it missed measured formation enthalpies by 0.06 eV per atom and volumes by 1.7% on average. Its competing phases and elements may have used any of our builds. Put on one zero, their energies agreed within 0.13 meV per atom in nine of ten, but about one magnetic run in fifty ended in another state."}}, "run_times": {"relaxation_and_ground_state": ["The learned potential PET-MAD, first guess at the structure, which DFT may not use (8 atoms): 9 s on 4 vCPUs (AMD EPYC).", "r²SCAN+rVV10 single point, 2 runs (8 atoms, 3×3×3 k-mesh): 4 s and 17 s (spin-polarised) on 4 vCPUs.", "r²SCAN+rVV10 relaxation (8 atoms, 3×3×3 k-mesh, 6 steps): 21 s on 4 vCPUs (Intel Xeon).", "r²SCAN+rVV10 relaxation (8 atoms, 5×5×5 k-mesh, 5 steps): 7 s on 16 vCPUs (AMD EPYC).", "r²SCAN+rVV10 single point with band energies, 2 runs (8 atoms, 32 k-points): 5 s (bands at 6 k-points) and 32 s (bands at 37 k-points) on 4 vCPUs.", "r²SCAN+rVV10+SOC single point with band energies, 2 runs (8 atoms, 3×3×3 k-mesh): 9 s (with a search for the band edges over many further k-points) and 12 s (bands at 8 k-points) on 16 vCPUs (Intel Xeon).", "Together these used 13 vCPU-minutes."]}}